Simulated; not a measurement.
{"formula": "Hf3Zr3Sn2", "space_group": "Pmmm", "property": "plasma frequency and Fermi velocity", "method": {"name": "r²SCAN", "program": "The DFT code and BoltzTraP2 26.3.1", "known_error": "In our tests on 28 metals, its plasma frequencies missed the measured ones by 13% in the median and were mostly too high, most of all in the magnets Fe and FeSn, at 1.7 and 2.6 times the measured."}, "notes": ["The sums over the Fermi surface are at 300 K, without spin–orbit coupling. The plasma frequency is Drude's, unscreened. All electrons are taken to have one mean free path λ, which isn't calculated. Correlations that make electrons heavier are left out."], "caution": "Some of these results are doubtful; see the notes after them.", "structure": {"cell": {"a": 4.412, "b": 4.436, "c": 8.96}, "sites": [["Hf", "1a", 0, 0, 0], ["Hf", "2r", 0, 0.5, 0.2483], ["Zr", "1c", 0, 0, 0.5], ["Zr", "1f", 0.5, 0.5, 0], ["Zr", "1h", 0.5, 0.5, 0.5], ["Sn", "2s", 0.5, 0, 0.2486]], "relaxed_in": "r²SCAN", "starting_structure": "a calculated one from the Alexandria database"}, "values": {"plasma_frequency_eV": 3.5, "rms_fermi_velocity_1e5_m_per_s": 3.52, "resistivity_times_mean_free_path_1e-16_ohm_m2": 15.3, "lowest_plasma_frequency_eV": 3.4, "highest_plasma_frequency_eV": 3.61, "resistivity_times_mean_free_path_along_best_axis_1e-16_ohm_m2": 14.6, "resistivity_times_mean_free_path_along_worst_axis_1e-16_ohm_m2": 16.2}, "ground_state": {"method": "r²SCAN", "program": "dft", "energy_above_hull_meV_per_atom": 85, "magnetic_order": "none"}, "notes_on_the_results": {"notes": ["The plasma frequency is 3.61 eV along b, 3.48 along a and 3.40 along c, with a root mean square of 3.50. On their own k-mesh, these sums have 0.83 states per eV and atom at the Fermi level.", "The resistivity times λ is 14.6 × 10⁻¹⁶ Ω m² along b, 15.1 along a and 16.2 along c, with a harmonic mean of 15.3.", "A check of the slopes at some points suggests that the interpolation makes the plasma frequency about 3% too low."]}, "run_times": {"this_property": ["r²SCAN single point with band energies (8 atoms, 280 k-points, bands at 92 k-points): 20 s on 4 vCPUs (AMD EPYC).", "r²SCAN single point with band energies, 15 runs (8 atoms, 280 k-points): from 8 s (bands at 216 k-points) to 61 s (bands at 1,984 k-points) on 16 vCPUs, summing to 6.1 min.", "BoltzTraP2, band interpolation and Boltzmann transport, 4 runs (8 atoms, 7 bands): from 4 s (92 irreducible k-points) to 14 s (1,331 irreducible k-points) on 4 vCPUs (AMD EPYC), summing to 29 s.", "BoltzTraP2, band interpolation and Boltzmann transport, 2 runs (8 atoms, 7 bands): 40 s (3,623 irreducible k-points) and 6.2 min (9,922 irreducible k-points) on 32 vCPUs.", "Together these used 5.3 vCPU-hours."]}}